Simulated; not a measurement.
{"formula": "WS2", "space_group": "P6_3/mmc", "property": "a dopant's or impurity's charge states, levels and formation energy", "of": {"defect": "Mg on W's site"}, "series": ["Guests on W's site in WS2 (P6_3/mmc)", "Mg on W's site in different crystals"], "results": {"r²SCAN+rVV10": {"method": {"name": "r²SCAN+rVV10 supercell at one k-point, searched from several starting structures in PBEsol, corrected for its size, and set against HSE06's band edges, with the energies of the states that are stable or nearly so from a larger supercell of 114 atoms at four k-points", "program": "VASP 6.6.1 for the supercells and the alignment of the band edges, and our DFT code for the host's permittivities, gap in HSE06 and competing phases, with our own scripts for the search, the relaxations and the size correction", "known_error": "As it's run here, against 16 measured levels of s and p elements on a site (12 in Si or Ge), this method was 0.09 eV off on average, or 7% of the gap (34% at worst), where guessing mid-gap is 31% off. That passed our mark. It gave no value for 2 more. The tests of the method as it's run here weren't blind: the calculation, and our rules for which values count, were refined after results on those cases had been seen, though nothing was fitted to them. Formation energies were checked only for 8 interstitial 3d metals in Si, and were 0.43 eV (16%) from measured ones on average, and mostly too low.", "formation_energies": "They are VASP's, all raised by 0.02 eV, which is our DFT code's difference from it on single points at a charge of −1, each with its own elements. That is because VASP's PAW files here are lighter."}, "values": {"host_band_gap_in_HSE06_eV": 1.58, "stable_charges": [0, -1, -2], "further_charges_may_be_stable": true, "transition_levels": [{"charges": "0/-1", "above_valence_band_eV": 0.33, "below_conduction_band_eV": 1.25}, {"charges": "-1/-2", "above_valence_band_eV": 0.8, "below_conduction_band_eV": 0.78}], "formation_energy_with_fermi_level_at_valence_band_top_eV": {"+1": 4.19, "0": 3.78, "-1": 4.11, "-2": 4.91}, "formation_energy_with_fermi_level_in_mid_gap_eV": 3.32, "growth_for_these_energies": {"favours_the_defect": "most", "chemical_potentials_from_elements_at_0_K_eV": {"Mg": -3.38, "W": -2.71}, "in_equilibrium_with": ["solid MgS₂ (structure by analogy)"]}, "unpaired_electrons": {"0": 2, "-1": null, "-2": null}, "capture_of_a_carrier": {"charge_before": -2, "captures": "hole", "zero_phonon_line_eV": 0.8, "relaxation_energy_eV": 0.04, "mean_phonon_energy_meV": null, "huang_rhys_factor": null, "classical_barrier_to_nonradiative_capture_eV": null, "emission_peak_if_radiative_eV": 0.76, "emission_width_at_300_K_eV": 0.11}}, "bader_charges": {"method": "Bader's partition of r²SCAN+rVV10's density in our DFT code, on VASP's structures and spins, in units of e. They are usually much smaller than formal charges.", "by_the_cell's_charge": {"0": {"guest": 1.69, "atom_that_it_replaces": 1.46, "nearest_neighbours": [{"element": "S", "count": 6, "mean_charge": -0.85, "in_the_perfect_crystal": -0.73}]}, "−1": {"guest": 1.69, "atom_that_it_replaces": 1.46, "nearest_neighbours": [{"element": "S", "count": 6, "mean_charge": -0.88, "in_the_perfect_crystal": -0.73}]}, "−2": {"guest": 1.69, "atom_that_it_replaces": 1.46, "nearest_neighbours": [{"element": "S", "count": 6, "mean_charge": -0.92, "in_the_perfect_crystal": -0.73}]}, "−3": {"guest": 1.69, "atom_that_it_replaces": 1.46, "nearest_neighbours": [{"element": "S", "count": 6, "mean_charge": -0.94, "in_the_perfect_crystal": -0.73}]}}}, "second_code": {"method": "Our DFT code repeated the stable states in r²SCAN+rVV10 as single points on VASP's structures and spins, with its own PAW files and its own energies of the elements. It then searched each for a lower electronic state, with the spin free and the atoms held. The structures, the band edges, any change in a larger supercell and any hydrogen-like estimate are taken from the first calculation, so those aren't checked.", "levels_above_valence_band": {"(0/−1)": {"VASP_eV": 0.33, "dft_eV": 0.32, "difference_as_percent_of_the_gap": -0.4}, "(−1/−2)": {"VASP_eV": 0.8, "dft_eV": 0.79, "difference_as_percent_of_the_gap": -0.7}}, "formation_energy_from_the_elements_in_mid_gap": {"VASP_eV": 2.63, "dft_eV": 2.65, "difference_as_percent": 0.7}, "search_by_charge": {"0": "It found no state more than 0.05 eV lower.", "−1": "It found no state more than 0.05 eV lower.", "−2": "It found no state more than 0.05 eV lower.", "−3": "It found no state more than 0.05 eV lower."}}, "g0w0": {"method": "Our DFT code ran G₀W₀ from r²SCAN, without spin–orbit coupling, on the host's own cell, with a k-mesh of 5×5×2, and on the defect's closed shells, with the supercell's 54 sites and one k-point. A closed shell's quasiparticle gives the level with the atoms held, and our own code corrects that for the cell's size, taking its charge as a point. It also adds the change that treating the layers as dielectric slabs makes to r²SCAN+rVV10's level in that cell. VASP's energy of the relaxation that follows is added where an electron leaves, and subtracted where one arrives. A level that takes several electrons at once is the mean of its steps. These levels weren't converged in the cell's size or checked against measurements, and a d or f level can depend strongly on the functional from which G₀W₀ starts.", "host's_gap_eV": 1.58, "levels": {"(−1/−2)": {"r²SCAN+rVV10's_level_as_percent_of_HSE06's_gap": 51, "doubt": "Our DFT code warned of this quasiparticle, or it mixes several of r²SCAN's orbitals.", "G₀W₀'s_level_above_its_valence_band_eV": 0.84, "as_percent_of_its_gap": 53, "steps": [{"from_charge": -2, "to_charge": -1, "G₀W₀'s_level_with_the_atoms_held_eV": 0.81, "r²SCAN+rVV10's_relaxation_energy_eV": 0.04, "change_in_a_larger_supercell_eV": -0.01}]}}}}, "HSE06": {"method": {"name": "HSE06 supercell at one k-point, with the atoms relaxed from where r²SCAN+rVV10 left them after a search in PBEsol, and corrected for its size, with r²SCAN+rVV10's changes of energy in a larger supercell of 114 atoms at four k-points", "program": "Our DFT code, after the semilocal runs in VASP 6.6.1, with our own scripts for the search, the relaxations and the size correction", "known_error": "As it's run here, against 18 measured levels of s and p elements on a site (13 in Si or Ge), this method was 0.08 eV off on average, or 9% of the gap (36% at worst), and mostly too high, where guessing mid-gap is 32% off. That passed our mark. The tests of the method as it's run here weren't blind: the calculation, and our rules for which values count, were refined after results on those cases had been seen, though nothing was fitted to them."}, "values": {"host_band_gap_eV": 1.59, "stable_charges": [0, -1, -2], "further_charges_may_be_stable": true, "transition_levels": [{"charges": "0/-1", "above_valence_band_eV": 0.2, "below_conduction_band_eV": 1.39}, {"charges": "-1/-2", "above_valence_band_eV": 0.7, "below_conduction_band_eV": 0.89}], "capture_of_a_carrier": {"check_of_the_relaxation_energy": {"method": "r²SCAN+rVV10 in VASP, on its own structures, corrected for each cell's size", "in_the_first_supercell_at_one_k_point_eV": 0.06, "in_114_atoms_with_four_k_points_eV": 0.02}, "charge_before": -1, "captures": "electron", "zero_phonon_line_eV": 0.89, "relaxation_energy_eV": 0.05, "mean_phonon_energy_meV": null, "huang_rhys_factor": null, "classical_barrier_to_nonradiative_capture_eV": null, "emission_peak_if_radiative_eV": 0.84, "emission_width_at_300_K_eV": 0.12}}}, "DD-RSH-CAM": {"method": {"name": "DD-RSH-CAM supercell at one k-point, with the atoms relaxed from where r²SCAN+rVV10 left them after a search in PBEsol, and corrected for its size, with r²SCAN+rVV10's changes of energy in a larger supercell of 114 atoms at four k-points", "program": "Our DFT code, after the semilocal runs in VASP 6.6.1, with our own scripts for the search, the relaxations and the size correction", "known_error": "As it's run here, against 16 measured levels of s and p elements on a site (13 in Si or Ge), this method was 0.10 eV off on average, or 10% of the gap (42% at worst), and mostly too high, where guessing mid-gap is 31% off. That passed our mark. It gave no value for 2 more. The tests of the method as it's run here weren't blind: the calculation, and our rules for which values count, were refined after results on those cases had been seen, though nothing was fitted to them."}, "values": {"host_band_gap_eV": 1.62, "stable_charges": [0, -1, -2], "further_charges_may_be_stable": true, "transition_levels": [{"charges": "0/-1", "above_valence_band_eV": 0.26, "below_conduction_band_eV": 1.36}, {"charges": "-1/-2", "above_valence_band_eV": 0.74, "below_conduction_band_eV": 0.88}], "capture_of_a_carrier": {"check_of_the_relaxation_energy": {"method": "r²SCAN+rVV10 in VASP, on its own structures, corrected for each cell's size", "in_the_first_supercell_at_one_k_point_eV": 0.06, "in_114_atoms_with_four_k_points_eV": 0.02}, "charge_before": -1, "captures": "electron", "zero_phonon_line_eV": 0.88, "relaxation_energy_eV": 0.05, "mean_phonon_energy_meV": null, "huang_rhys_factor": null, "classical_barrier_to_nonradiative_capture_eV": null, "emission_peak_if_radiative_eV": 0.83, "emission_width_at_300_K_eV": 0.11}}}}, "agreement": "The functionals r²SCAN+rVV10, HSE06 and DD-RSH-CAM agree that this defect can turn negative (an acceptor level), and that it is stable at a charge of 0, −1 and −2. A level counts here however deep it is, and needn't dope the crystal. Further charges may be stable in each. Of the levels that can be compared, (0/−1) differs most: r²SCAN+rVV10, HSE06 and DD-RSH-CAM put it 21%, 13% and 16% of the way up their gaps, and differ by 8% of the gap. These results aren't independent: the hybrids start from r²SCAN+rVV10's structures and spins, or from each other's, and try no other charge, and r²SCAN+rVV10 takes HSE06's band edges.", "formation_energy_from_the_elements_in_mid_gap": {"about": "The guest comes from its element at 0 K, and any atom that it replaces returns to its own, so no compound limits their chemical potentials. The Fermi level is in the middle of HSE06's gap, and each method has its own lowest charge there. The elements have r²SCAN's structures and magnetic orders in each method, but for weak moments and moves worth under 0.05 eV, and any change that r²SCAN found in a larger supercell is added in each. Unless it's noted otherwise, the r²SCAN and rev-vdW-DF2 values are VASP's, shifted by our DFT code's difference from it on single points in r²SCAN. The HSE06 value comes from the same code and supercells as its levels, with no dispersion forces. The rev-vdW-DF2 value comes from single points in VASP on r²SCAN's structures and spins, at each charge within 0.5 eV of the lowest in r²SCAN. HSE06's and rev-vdW-DF2's formation energies haven't been checked against measurements. The charge in mid-gap is −1 in r²SCAN+rVV10, −2 in HSE06, −2 in rev-vdW-DF2. HSE06's value rests on elemental W, and a hybrid is poorly suited to a metal with partly filled d bands.", "r²SCAN+rVV10": {"program": "VASP, shifted towards our DFT code", "charge": -1, "energy_eV": 2.65}, "HSE06": {"program": "our DFT code", "charge": -2, "energy_eV": 2.87, "by_charge_with_fermi_level_at_valence_band_top_eV": {"0": 3.56, "−1": 3.75, "−2": 4.46}}, "rev-vdW-DF2": {"program": "VASP, shifted towards our DFT code", "charge": -2, "energy_eV": 2.66}, "agreement": {"on_the_sign": "they agree", "spread_eV": 0.22, "spread_as_percent_of_the_mean_size": 8}}, "explaining_quantities": {"about": "These are for the first supercell, and the charges that came out stable, except those whose energy is only an estimate. Each functional relaxes from the last one's structure, and stops once it's predicted to gain under 8 meV more (16 in r²SCAN, after its first step), so distances may be a few hundredths of an Å off its own minimum, or still the last one's. One k-point can split bonds that should be equal, by as much as 6% for a soft centre in a narrow gap, and so a splitting of that size doesn't show a real distortion. A guest's move off its site may be false too. Orbitals are Kohn–Sham ones at the supercell's one k-point, which misses the band edges, and count from that functional's own valence-band top with no correction for the cell's charge, so they aren't transition levels. The nearest atoms needn't all be bonded.", "host_band_edges_on_r²SCAN+rVV10's_structure_with_the_mean_potentials_aligned": {"r²SCAN+rVV10": {"valence_band_top_eV": 0.0, "conduction_band_bottom_eV": 1.15}, "HSE06": {"valence_band_top_eV": -0.25, "conduction_band_bottom_eV": 1.33}}, "host_static_permittivity_in_r²SCAN_principal_values": [5.4, 13.3, 13.3], "r²SCAN+rVV10": {"moments_and_shares": "within VASP's atomic spheres", "nearest_atoms_of_the_replaced_atom_Å": {"S": [2.4, 2.4, 2.41, 2.41, 2.41, 2.41]}, "by_charge": {"0": {"no_atom_moved_in_this_functional": true, "nearest_atoms_Å": {"S": [2.48, 2.48, 2.49, 2.5, 2.5, 2.5]}, "guest_off_its_site_Å": 0.02, "largest_move_of_a_host_atom_Å": 0.12, "the_cell's_moment_μB": 2, "moment_on_the_guest_μB": 0.0, "highest_filled_orbital": {"eV": -0.33, "percent_on_the_guest": 0}, "lowest_empty_orbital": {"eV": -0.02, "percent_on_the_guest": 0}}, "-1": {"is_settled": false, "no_atom_moved_in_this_functional": true, "nearest_atoms_Å": {"S": [2.48, 2.48, 2.5, 2.5, 2.5, 2.5]}, "guest_off_its_site_Å": 0.03, "largest_move_of_a_host_atom_Å": 0.13, "the_cell's_moment_μB": 1, "moment_on_the_guest_μB": 0.0, "highest_filled_orbital": {"eV": 0.1, "percent_on_the_guest": 0}, "lowest_empty_orbital": {"eV": 0.42, "percent_on_the_guest": 0}}, "-2": {"is_settled": false, "no_atom_moved_in_this_functional": true, "nearest_atoms_Å": {"S": [2.48, 2.48, 2.49, 2.49, 2.49, 2.49]}, "guest_off_its_site_Å": 0.01, "largest_move_of_a_host_atom_Å": 0.11, "the_cell's_moment_μB": 0, "highest_filled_orbital": {"eV": 0.55, "percent_on_the_guest": 0}, "lowest_empty_orbital": {"eV": 0.99, "percent_on_the_guest": 1}}, "-3": {"is_settled": false, "no_atom_moved_in_this_functional": true, "nearest_atoms_Å": {"S": [2.48, 2.48, 2.48, 2.48, 2.48, 2.48]}, "guest_off_its_site_Å": 0.01, "largest_move_of_a_host_atom_Å": 0.09, "the_cell's_moment_μB": 1, "moment_on_the_guest_μB": 0.0, "highest_filled_orbital": {"eV": 1.08, "percent_on_the_guest": 1}, "lowest_empty_orbital": {"eV": 1.29, "percent_on_the_guest": 0}}}}, "HSE06": {"moments_and_shares": "Hirshfeld's and Voronoi's, in our DFT code", "nearest_atoms_of_the_replaced_atom_Å": {"S": [2.39, 2.39, 2.4, 2.4, 2.4, 2.4]}, "by_charge": {"0": {"nearest_atoms_Å": {"S": [2.47, 2.48, 2.48, 2.49, 2.49, 2.49]}, "guest_off_its_site_Å": 0.02, "largest_move_of_a_host_atom_Å": 0.12, "the_cell's_moment_μB": 2, "moment_on_the_guest_μB": 0.04, "highest_filled_orbital": {"eV": -0.43, "percent_on_the_guest": 1}, "lowest_empty_orbital": {"eV": 0.29, "percent_on_the_guest": 3}}, "-1": {"nearest_atoms_Å": {"S": [2.47, 2.47, 2.49, 2.49, 2.49, 2.49]}, "guest_off_its_site_Å": 0.03, "largest_move_of_a_host_atom_Å": 0.12, "the_cell's_moment_μB": 1, "moment_on_the_guest_μB": 0.02, "highest_filled_orbital": {"eV": 0.02, "percent_on_the_guest": 3}, "lowest_empty_orbital": {"eV": 0.83, "percent_on_the_guest": 3}}, "-2": {"no_atom_moved_in_this_functional": true, "nearest_atoms_Å": {"S": [2.47, 2.48, 2.48, 2.48, 2.48, 2.48]}, "guest_off_its_site_Å": 0.01, "largest_move_of_a_host_atom_Å": 0.11, "the_cell's_moment_μB": 0, "highest_filled_orbital": {"eV": 0.55, "percent_on_the_guest": 3}, "lowest_empty_orbital": {"eV": 1.38, "percent_on_the_guest": 3}}, "-3": {"is_settled": false, "no_atom_moved_in_this_functional": true, "nearest_atoms_Å": {"S": [2.47, 2.47, 2.47, 2.47, 2.47, 2.47]}, "guest_off_its_site_Å": 0.01, "largest_move_of_a_host_atom_Å": 0.09, "the_cell's_moment_μB": 1, "moment_on_the_guest_μB": 0.02, "highest_filled_orbital": {"eV": 1.19, "percent_on_the_guest": 3}, "lowest_empty_orbital": {"eV": 1.75, "percent_on_the_guest": 2}}}}, "DD-RSH-CAM": {"moments_and_shares": "Hirshfeld's and Voronoi's, in our DFT code", "nearest_atoms_of_the_replaced_atom_Å": {"S": [2.39, 2.39, 2.4, 2.4, 2.4, 2.4]}, "by_charge": {"0": {"nearest_atoms_Å": {"S": [2.47, 2.48, 2.49, 2.49, 2.49, 2.49]}, "guest_off_its_site_Å": 0.02, "largest_move_of_a_host_atom_Å": 0.12, "the_cell's_moment_μB": 2, "moment_on_the_guest_μB": 0.04, "highest_filled_orbital": {"eV": -0.4, "percent_on_the_guest": 2}, "lowest_empty_orbital": {"eV": 0.37, "percent_on_the_guest": 3}}, "-1": {"nearest_atoms_Å": {"S": [2.47, 2.47, 2.49, 2.49, 2.49, 2.49]}, "guest_off_its_site_Å": 0.03, "largest_move_of_a_host_atom_Å": 0.12, "the_cell's_moment_μB": 1, "moment_on_the_guest_μB": 0.02, "highest_filled_orbital": {"eV": 0.05, "percent_on_the_guest": 3}, "lowest_empty_orbital": {"eV": 0.88, "percent_on_the_guest": 3}}, "-2": {"no_atom_moved_in_this_functional": true, "nearest_atoms_Å": {"S": [2.47, 2.48, 2.48, 2.48, 2.48, 2.48]}, "guest_off_its_site_Å": 0.01, "largest_move_of_a_host_atom_Å": 0.11, "the_cell's_moment_μB": 0, "highest_filled_orbital": {"eV": 0.56, "percent_on_the_guest": 3}, "lowest_empty_orbital": {"eV": 1.44, "percent_on_the_guest": 3}}, "-3": {"is_settled": false, "no_atom_moved_in_this_functional": true, "nearest_atoms_Å": {"S": [2.47, 2.47, 2.47, 2.47, 2.47, 2.47]}, "guest_off_its_site_Å": 0.01, "largest_move_of_a_host_atom_Å": 0.09, "the_cell's_moment_μB": 1, "moment_on_the_guest_μB": 0.02, "highest_filled_orbital": {"eV": 1.17, "percent_on_the_guest": 3}, "lowest_empty_orbital": {"eV": 1.79, "percent_on_the_guest": 2}}}}}, "structure": {"host": {"relaxed_in": "r²SCAN+rVV10", "relaxed_by": "our DFT code", "cell": {"a": 3.17, "c": 12.494}, "sites": [["W", "2c", "1/3", "2/3", 0.25], ["S", "4f", "1/3", "2/3", 0.6249]], "starting_structure": "a measured one from the Crystallography Open Database"}, "defect_in_r²SCAN+rVV10": {"supercell_vectors_Å": [[9.511, 0.0, 0.0], [4.756, 8.237, 0.0], [0.0, 0.0, 12.494]], "the_16_nearest_atoms_from_the_guest_by_charge_Å": {"0": [["S", -1.66, -0.97, 1.57], ["S", -1.66, -0.96, -1.58], ["S", 1.67, -0.99, 1.57], ["S", -0.02, 1.94, 1.57], ["S", -0.02, 1.94, -1.58], ["S", 1.67, -0.99, -1.58], ["W", 3.19, -0.04, 0.0], ["W", 1.56, 2.78, -0.01], ["W", -3.21, -0.03, 0.0], ["W", -1.63, -2.78, -0.01], ["W", -1.59, 2.8, 0.0], ["W", 1.63, -2.79, -0.01], ["S", 3.15, 1.82, 1.54], ["S", 3.15, 1.82, -1.55], ["S", -3.16, 1.82, 1.54], ["S", -3.16, 1.82, -1.55]], "-1, not settled": [["S", -1.67, -0.96, 1.56], ["S", -1.67, -0.96, -1.56], ["S", -0.03, 1.94, 1.57], ["S", 1.67, -1.0, 1.57], ["S", -0.03, 1.94, -1.57], ["S", 1.66, -1.0, -1.58], ["W", 3.19, -0.06, 0.0], ["W", 1.53, 2.8, 0.0], ["W", -3.23, -0.02, 0.0], ["W", -1.64, -2.78, 0.0], ["W", -1.64, 2.8, 0.0], ["W", 1.62, -2.82, 0.0], ["S", 3.12, 1.8, 1.53], ["S", 3.12, 1.8, -1.54], ["S", -0.02, -3.66, 1.54], ["S", -0.02, -3.66, -1.55]], "-2, not settled": [["S", -0.01, 1.93, 1.56], ["S", -1.67, -0.97, 1.56], ["S", 1.67, -0.98, 1.56], ["S", -0.01, 1.93, -1.57], ["S", -1.67, -0.97, -1.57], ["S", 1.66, -0.98, -1.57], ["W", 3.19, -0.01, -0.01], ["W", 1.59, 2.77, -0.01], ["W", -3.22, -0.02, -0.01], ["W", -1.59, 2.81, -0.01], ["W", -1.63, -2.79, -0.01], ["W", 1.65, -2.79, -0.01], ["S", 0.01, -3.64, 1.54], ["S", -3.15, 1.82, 1.54], ["S", 0.0, -3.64, -1.55], ["S", -3.15, 1.83, -1.55]], "-3, not settled": [["S", -0.01, 1.92, 1.57], ["S", -1.66, -0.96, 1.57], ["S", 1.66, -0.97, 1.57], ["S", 1.65, -0.97, -1.57], ["S", -1.66, -0.96, -1.57], ["S", -0.01, 1.92, -1.57], ["W", 1.58, 2.79, 0.0], ["W", 3.21, -0.03, 0.0], ["W", -1.59, 2.8, 0.0], ["W", 1.63, -2.79, 0.0], ["W", -3.23, -0.02, 0.0], ["W", -1.64, -2.79, 0.0], ["S", -3.16, 1.83, 1.54], ["S", 3.16, 1.82, 1.54], ["S", 0.0, -3.65, 1.54], ["S", 0.0, -3.65, -1.54]]}}}, "notes": {"on all the methods": ["Charges from +2 to −4 were calculated, in a supercell of 54 atoms whose images lie 9.5 Å apart. There, at one mean-value k-point, away from Γ, VASP relaxed 49 defect structures with PBEsol, and then, with r²SCAN+rVV10, the best at each charge that the defect held. A relaxation stops, often at its first step in the second functional, once it is predicted to gain under 4 meV more in the first or 8 meV in the second (16 after its first step), and that gain is counted. One that runs out of steps may have up to 50 meV left. The size correction (after Kumagai and Oba) uses a static permittivity of 5.4 to 13.3 by axis. That correction takes the crystal as uniform, and served for the search's comparisons of sites, structures and spins in PBEsol and r²SCAN+rVV10, and for relaxation energies. For the formation energies and levels it was then replaced, in each functional and supercell, by a like correction for a Gaussian charge in a stack of dielectric slabs, one for each layer, with 0.8 Å of vacuum between them and the same overall permittivities. That includes a dipole across the nearest gap between layers, whose size was matched to the far atoms' potentials. None of the tests against measurements used the slabs. Of the structures in PBEsol, 20 began from random distortions, at charges of +1, 0, −1, −2 and −3. Where PBEsol left other forms near the best there, the lowest few were relaxed in r²SCAN+rVV10 too. That stage found no clearly lower state that is counted.", "Only the nearest neighbours are listed, so longer bonds may be left out.", "Every value leaves out spin–orbit coupling, which in r²SCAN+rVV10 narrows the host's gap by 0.05 eV (4%).", "The host was relaxed with its symmetry kept. On a coarser k-mesh that both codes took, VASP's gap with the supercell's PAW files differs from our DFT code's in HSE06 by +0.033 eV (+2.1%), and in DD-RSH-CAM by +0.042 eV (+2.6%). The conduction-band bottom is set by our DFT code's gap, so depths below it from VASP's cells would change by as much against VASP's own.", "DD-RSH-CAM's share of exact exchange comes from the electronic permittivity in r²SCAN, and wasn't made self-consistent. Fitted to the screening in the random-phase approximation on r²SCAN's bands, its inverse range is 1.40 Å⁻¹.", "The search can still miss a lower structure. In 91 settled defects of a random sample, twelve further random starting structures at each charge that they held lowered the least energy at some Fermi level by over 0.1 eV in 11, in r²SCAN's first supercell. The median of those falls was 0.4 eV (17% of the gap), and the largest 1.9 eV. Counting unstable charges too, 27 of 424 states fell by over 0.1 eV. This record's values include no such further random structures.", "To scale any error here, 0.1 eV is 6.3% of this crystal's gap in HSE06. The tests and other runs of ours that the methods' notes cite mostly used earlier builds of the programs."], "on r²SCAN+rVV10": ["Aligned by the mean electrostatic potential, HSE06's valence-band top lies 0.25 eV below r²SCAN+rVV10's, and its conduction-band bottom 0.19 eV above r²SCAN+rVV10's, whose gap is 1.15 eV with the supercell's settings. Unless it is said below, a deep level stays put while those edges move, so its depth changes by that edge's shift.", "With r²SCAN+rVV10, VASP also relaxed the states that are stable or nearly so in a larger supercell, of 114 atoms whose images lie 13.8 Å apart, and corrected them likewise. That changed their energies by −0.13 eV at 0, −0.12 eV at −1, −0.13 eV at −2 and −0.16 eV at −3. In that cell they and the perfect crystal were last relaxed with four k-points in place of one, which by itself changed their energies by up to 0.02 eV. The results include those changes, while the structures and the relaxation that follows a capture are the first cell's. Any other charge takes the change of the nearest one that was repeated. Counting from the valence-band top, the first cell alone gave (0/−1) at 0.33 eV; (−1/−2) at 0.81 eV; (−2/−3) at 1.53 eV. Not all of that is settled. A still larger cell might move the formation energy by up to as much again, either way.", "No positive state was found to be stable in the gap (though the crossing (+1/0) lies only 0.41 eV inside the valence band).", "At a charge of −2, it has 6 S at 2.49 Å, where W had 6 S at 2.41 Å. At a charge of −1, with one unpaired electron and 78% of the atoms' spin on four W, it has 6 S at 2.48 to 2.50 Å, where W had 6 S at 2.41 Å. At a charge of −3, with one unpaired electron and 71% of the atoms' spin on five W, it has 6 S at 2.48 Å, where W had 6 S at 2.41 Å. At a charge of 0, with two unpaired electrons and 82% of the atoms' spin on six W, it has 6 S at 2.49 Å, where W had 6 S at 2.41 Å.", "At a charge of −2 the defect can capture a hole from the valence-band top, which frees 0.80 eV. The atoms then move, by 1.2 amu^½ Å in mass-weighted distance, and give 0.04 eV to phonons, so the emission peaks at 0.76 eV. They relax too little within the cell for the phonons' energy to be told from noise, but by a classical estimate the band is 0.11 eV wide at half its height at 300 K. As it came, that energy is 31 meV, for a Huang–Rhys factor of 1.3, which is only for information. The two states' parabolas cross 3.6 eV up, which is the classical barrier to capture without light. Any error in HSE06's gap passes into these energies. With so little relaxation the barrier can't be told from noise either. In our tests of an earlier version of this method in GaN, emission peaks were 0.15 to 0.9 eV too low, or 4 to 26% of its gap. This capture's relaxation rests on one k-point in the first supercell, and has no usable check on more. ", "Each layer's mean position in its plane was held, since in a supercell one defect can make whole layers slide, as it couldn't in a large crystal. The spin isn't settled, since in the first supercell, with three unpaired electrons the charge of −1 lies only about 0.13 eV higher than with one; and with two unpaired electrons the charge of −2 lies only about 0.10 eV higher than with none.", "At a charge of −3 the last electron lies on the host, is repelled by the defect, and is bound by less than the conduction-band bottom moves from r²SCAN to HSE06, so that charge isn't counted. Whether a charge more negative than −2 is stable isn't known, since that turns on an energy that this method can't give.", "These numbers aren't settled, and are only for information. With the Fermi level at the valence-band top, the formation energy came out at 6.41 eV at a charge of −3 and 8.84 eV at −4. Counted from the valence-band top, the runs put the level (−2/−3) at 1.50 eV.", "At a charge of +1, where it isn't stable, the last carriers may be the band's own, which only so small a cell holds near the defect.", "The chemical potentials rest on energies at 0 K in r²SCAN+rVV10, by our DFT code, of the elements, the host and any competing phases, each relaxed within its symmetry and searched for lower magnetic states in small cells. Those phases were picked from lists of known and predicted crystals by earlier calculations and learned potentials' estimates, so one may have been missed. Unmeasured cells that seem to be only the host with a little of the guest weren't counted.", "The formation energy depends only on the difference between the two chemical potentials, and other pairs may give the same.", "The potentials depend on a compound of which our lists have no measured structure. If it isn't really so stable, the defect would usually cost less."], "on HSE06": ["Our DFT code then relaxed the perfect cell and eight of the defect's structures in HSE06, on the same lattice but without dispersion forces. The perfect cell's atoms moved by up to 0.01 Å, which gained 0.04 eV, and the defect's structures were given the same moves beforehand. The valence-band top and the gap of 1.59 eV are HSE06's by our DFT code for the crystal's own cell, whose atoms were relaxed likewise, but on a k-mesh and with its symmetry kept. That widened the gap by 0.01 eV.", "A charge of −3 isn't counted, since in r²SCAN the last carrier at −3 lies on the host, and is repelled by the defect.", "At each structure's end our DFT code searched for a lower electronic state, with the net spin free. The atoms were held in that search, so it can miss a state that is lower only once they have moved. For the states that count it found none more than 0.03 eV lower.", "With r²SCAN+rVV10, VASP also relaxed the states that are stable or nearly so in a larger supercell, of 114 atoms whose images lie 13.8 Å apart, and corrected them likewise. That changed their energies by −0.13 eV at 0, −0.12 eV at −1, −0.13 eV at −2 and −0.16 eV at −3. In that cell they and the perfect crystal were last relaxed with four k-points in place of one, which by itself changed their energies by up to 0.02 eV. HSE06 wasn't run in that cell, and its energies at those charges are given the same changes. Any other charge takes the change of the nearest one that was repeated.", "As the Fermi level rises through the gap, the defect's charge seems to go from 0 to −1, then −2, then −3. (0/−1) lies 0.20 eV above the valence-band top and 1.39 eV below the conduction-band bottom. (−1/−2) lies 0.70 eV above the valence-band top and 0.89 eV below the conduction-band bottom. (−2/−3) isn't settled, and came out 1.39 eV above the valence-band top and 0.20 eV below the conduction-band bottom. No positive state was found to be stable in the gap (though the crossing (+1/0) lies only 0.36 eV inside the valence band).", "Counting from the valence-band top, the study from r²SCAN+rVV10's energies, in HSE06's gap of 1.58 eV on r²SCAN's structure, has (0/−1) at 0.33 eV; (−1/−2) at 0.80 eV; (−2/−3) at 1.50 eV. Not all of that study's levels are settled.", "At a charge of −2, it has 6 S at 2.48 Å, where W had 6 S at 2.40 Å. At a charge of −1, with one unpaired electron and 81% of the atoms' spin on six W, it has 6 S at 2.48 Å, where W had 6 S at 2.40 Å. At a charge of −3, with one unpaired electron and 53% of the atoms' spin on four W, it has 6 S at 2.47 Å, where W had 6 S at 2.40 Å. At a charge of 0, with two unpaired electrons and 71% of the atoms' spin on six W, it has 6 S at 2.48 Å, where W had 6 S at 2.40 Å.", "The defect's own relaxation in HSE06 gained 0.00 eV at +1, 0.01 eV at 0, 0.01 eV at −1, 0.00 eV at −2, 0.00 eV at −3 and 0.01 eV at −4.", "At a charge of −1 the defect can capture an electron from the conduction-band bottom, which frees 0.89 eV. The atoms then move, by 1.0 amu^½ Å in mass-weighted distance, and give 0.05 eV to phonons, so the emission peaks at 0.84 eV. They relax too little within the cell for the phonons' energy to be told from noise, but by a classical estimate the band is 0.12 eV wide at half its height at 300 K. As it came, that energy is 30 meV, for a Huang–Rhys factor of 1.6, which is only for information. The two states' parabolas cross 3.7 eV up, which is the classical barrier to capture without light. Any error in HSE06's gap passes into these energies. With so little relaxation the barrier can't be told from noise either. This hybrid's light, as it's calculated here, wasn't checked against measurement.", "Each layer's mean position in its plane was held, since in a supercell one defect can make whole layers slide, as it couldn't in a large crystal. That near the conduction-band bottom, and at so high a charge, (−2/−3) may not lie in the gap at all, given the error of the correction for the cell's size."], "on DD-RSH-CAM": ["Our DFT code then relaxed the perfect cell and eight of the defect's structures in DD-RSH-CAM, on the same lattice but without dispersion forces. The perfect cell's atoms moved by up to 0.01 Å, which gained 0.03 eV, and the defect's structures were given the same moves beforehand. The valence-band top and the gap of 1.62 eV are DD-RSH-CAM's by our DFT code for the crystal's own cell, whose atoms were relaxed likewise, but on a k-mesh and with its symmetry kept. That widened the gap by 0.01 eV. DD-RSH-CAM's share of exact exchange falls from 100% at short range to 9% at long range, which is the inverse of the crystal's electronic permittivity, and is half way between at 0.3 Å. Where a band edge is made of d levels whose shell isn't full, DD-RSH-CAM's gap can be far too wide: by 1 to 3 eV in the monoxides from MnO to NiO (Liu et al., 2020, J. Phys.: Condens. Matter 32, 015502). In our tests it is 0.7 eV too wide in TiO₂, whose shell is empty, and in LiCoO₂, whose cobalt has no moment, it is 6.5 eV where HSE06 gives 4.2.", "A charge of −3 isn't counted, since in r²SCAN the last carrier at −3 lies on the host, and is repelled by the defect.", "At each structure's end our DFT code searched for a lower electronic state, with the net spin free. The atoms were held in that search, so it can miss a state that is lower only once they have moved. For the states that count it found none more than 0.03 eV lower.", "With r²SCAN+rVV10, VASP also relaxed the states that are stable or nearly so in a larger supercell, of 114 atoms whose images lie 13.8 Å apart, and corrected them likewise. That changed their energies by −0.13 eV at 0, −0.12 eV at −1, −0.13 eV at −2 and −0.16 eV at −3. In that cell they and the perfect crystal were last relaxed with four k-points in place of one, which by itself changed their energies by up to 0.02 eV. DD-RSH-CAM wasn't run in that cell, and its energies at those charges are given the same changes. Any other charge takes the change of the nearest one that was repeated.", "As the Fermi level rises through the gap, the defect's charge seems to go from 0 to −1, then −2, then −3. (0/−1) lies 0.26 eV above the valence-band top and 1.36 eV below the conduction-band bottom. (−1/−2) lies 0.74 eV above the valence-band top and 0.88 eV below the conduction-band bottom. (−2/−3) isn't settled, and came out 1.43 eV above the valence-band top and 0.18 eV below the conduction-band bottom. No positive state was found to be stable in the gap (though the crossing (+1/0) lies only 0.29 eV inside the valence band).", "Counting from the valence-band top, the study from r²SCAN+rVV10's energies, in HSE06's gap of 1.6 eV, has (0/−1) at 0.33 eV; (−1/−2) at 0.80 eV; (−2/−3) at 1.50 eV. That puts (0/−1) 1.25 eV, (−1/−2) 0.78 eV and (−2/−3) 0.08 eV below HSE06's conduction-band bottom. Not all of that study's levels are settled.", "At a charge of −2, it has 6 S at 2.48 Å, where W had 6 S at 2.40 Å. At a charge of −1, with one unpaired electron and 74% of the atoms' spin on five W, it has 6 S at 2.48 Å, where W had 6 S at 2.40 Å. At a charge of −3, with one unpaired electron and 52% of the atoms' spin on four W, it has 6 S at 2.47 Å, where W had 6 S at 2.40 Å. At a charge of 0, with two unpaired electrons and 70% of the atoms' spin on six W, it has 6 S at 2.48 Å, where W had 6 S at 2.40 Å.", "The defect's own relaxation in DD-RSH-CAM gained 0.00 eV at +1, 0.01 eV at 0, 0.01 eV at −1, 0.00 eV at −2, 0.00 eV at −3 and 0.00 eV at −4.", "At a charge of −1 the defect can capture an electron from the conduction-band bottom, which frees 0.88 eV. The atoms then move, by 1.1 amu^½ Å in mass-weighted distance, and give 0.05 eV to phonons, so the emission peaks at 0.83 eV. They relax too little within the cell for the phonons' energy to be told from noise, but by a classical estimate the band is 0.11 eV wide at half its height at 300 K. As it came, that energy is 30 meV, for a Huang–Rhys factor of 1.5, which is only for information. The two states' parabolas cross 3.8 eV up, which is the classical barrier to capture without light. Any error in DD-RSH-CAM's gap passes into these energies. With so little relaxation the barrier can't be told from noise either. This hybrid's light, as it's calculated here, wasn't checked against measurement.", "Each layer's mean position in its plane was held, since in a supercell one defect can make whole layers slide, as it couldn't in a large crystal. That near the conduction-band bottom, and at so high a charge, (−2/−3) may not lie in the gap at all, given the error of the correction for the cell's size."]}, "run_times": ["HSE06 single point, with a search for lower states, in our DFT code (54 atoms): 15 s on one H200.", "HSE06 relaxation, with a search for lower states, in our DFT code, 9 runs (54 atoms): 11 to 45 s each on one H200.", "HSE06 band edges of the host in our DFT code (6 atoms): 5 s on 16 vCPUs (AMD EPYC).", "HSE06 relaxation of the host's own cell in our DFT code (6 atoms): 15 s on 8 vCPUs (AMD EPYC).", "HSE06 band edges of the host in our DFT code (6 atoms): 19 s on 8 vCPUs (AMD EPYC).", "DD-RSH-CAM single point, with a search for lower states, in our DFT code (54 atoms): 42 s on one H200.", "DD-RSH-CAM relaxation, with a search for lower states, in our DFT code, 9 runs (54 atoms): 20 to 55 s each on one H200.", "DD-RSH-CAM band edges of the host in our DFT code (6 atoms): 8 s on 16 vCPUs (AMD EPYC).", "DD-RSH-CAM relaxation of the host's own cell in our DFT code (6 atoms): 13 s on 8 vCPUs (AMD EPYC).", "DD-RSH-CAM band edges of the host in our DFT code (6 atoms): 12 s on 8 vCPUs (AMD EPYC).", "HSE06 single point, with a search for lower states, in our DFT code (54 atoms): 20 s on one H100.", "DD-RSH-CAM single point, with a search for lower states, in our DFT code (54 atoms): 12 s on one H100.", "HSE06 single point of a reference in our DFT code, 2 runs (1 to 2 atoms): 14 to 37 s each on 8 vCPUs (AMD EPYC, Intel Xeon).", "r²SCAN+rVV10 single point, with a search for lower states, in our DFT code, 5 runs (54 atoms): 33 to 314 s each on 8 vCPUs (AMD EPYC 9755, Intel Xeon).", "r²SCAN+rVV10 single point of a reference in our DFT code, 2 runs (1 to 2 atoms): 5 to 8 s each on 8 vCPUs (Intel Xeon).", "G₀W₀ of the host in our DFT code (6 atoms): 26 s on 16 vCPUs (Intel Xeon).", "G₀W₀ of a doped supercell in our DFT code (54 atoms): 97 s on 16 vCPUs (Intel Xeon)."]}